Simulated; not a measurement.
{"formula": "NaAgCu2Cl4", "space_group": "I-42m", "property": "band gap", "method": {"name": "HSE06, without phonons or spin–orbit coupling, but for the values that name the coupling", "program": "dft", "known_error": "In our tests on 80 compounds of Cu or Ag, HSE06 missed the measured gap by 0.35 eV on average, and was usually too narrow."}, "notes": ["The remaining notes are on the crystal's structure and ground state.", "r²SCAN binds monovalent Cu in halides too weakly against divalent Cu and the metal, by 0.3 to 0.5 eV for each Cu atom in our tests against measurement. So it makes the real CuCl, CuBr and CuI unstable, and halides with less Cu too stable."], "structure": {"cell": {"a": 5.567, "c": 11.91}, "sites": [["Na", "2a", 0, 0, 0], ["Ag", "2b", 0, 0, 0.5], ["Cu", "4d", 0, 0.5, 0.25], ["Cl", "8i", 0.245, 0.245, 0.355]], "relaxed_in": "r²SCAN", "starting_structure": "a calculated one from the Alexandria database"}, "values": {"band_gap_eV": 2.61, "gap_type": "direct", "valence_top_at": "Γ", "conduction_bottom_at": "Γ", "least_direct_gap_eV": 2.61, "band_gap_with_spin_orbit_eV": 2.54}, "ground_state": {"method": "r²SCAN", "program": "dft", "energy_above_hull_meV_per_atom": 76, "band_gap_eV": 1.17, "magnetic_order": "none"}, "notes_on_the_results": {"notes": ["The gap with spin–orbit coupling is HSE06's, less the 0.07 eV that the coupling takes from the gap in r²SCAN on this structure."]}, "run_times": {"this_property": ["HSE06 single point with band energies (8 atoms, 75 k-points, bands at 4 k-points): 27 s on 16 vCPUs (Intel Xeon).", "r²SCAN+SOC single point with band energies (8 atoms, 75 k-points, with a search for the band edges over many further k-points): 34 s on 16 vCPUs (Intel Xeon).", "Together these used 16 vCPU-minutes.", "Of these, the runs added for a study of the band edges with spin–orbit coupling (methods run: r²SCAN+SOC) used 9.1 vCPU-minutes.", "A calculation may also rest on runs that weren't added for it."]}}